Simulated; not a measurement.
{"material": "amorphous SiO₂/largely crystalline HfO₂ with an oxide layer of 50% Dy and 50% Pa", "family": "dipole layers between amorphous silica and largely crystalline hafnia", "design": {"dopant": "Dy", "codopant": "Pa", "share": 50}, "added_cations_1e14_per_cm2": {"Dy": 3.63, "Pa": 3.63}, "method": "Learned potentials made this structure. NEP89 quenched the two films, and PET-MAD relaxed them, and then, with every mass set to 25 u, melted the middle of the stack at 5000 K, held it at 3200 K for 4.5 ps, cooled it to 1400 K in 9 ps and then to 100 K, and relaxed it. r²SCAN in our DFT code at 500 eV (PAW, Γ point, dipole correction) then relaxed it for up to 12 steps, towards 0.12 eV/Å. Atoms tagged 0 stayed where the potentials put them, and those tagged 2 moved as one body. The undoped stacks' and crystalline oxides' values were calculated beforehand in our DFT code, with the same PAW files. A threshold shift is the vacuum step of a blank, which is the same stack with a layer of HfO₂, less this stack's. The learned potential is poor for open 4f shells, so it melted Y in place of Dy, and only the DFT relaxation tells the two apart. There Dy is trivalent, with its 4f electrons held in the core, so their levels are left out of the gap.", "check_against_measurements": "This method missed its check: for six elements, differences between mean shifts were 0.32 V off, where 0.25 was allowed and predicting no change gives 0.44. That supports a large change's direction, and not its size. The other quantities are unchecked. Measured with Dy alone, in other stacks: about −0.25 V from a 1 nm cap, of which an unknown share reached the interface (Van Elshocht et al., Journal of Vacuum Science and Technology B 27, 209, 2009). No measured shift was compared for Pa.", "limits": "There is no silicon channel, gate metal or fixed charge, and the layer was put at the interface by hand. The potentials have no explicit long-range electrostatics. PET-MAD's energies favour large dipoles more than r²SCAN's do, so it probably exaggerates differences between layers. The slab's free faces can set its gap. The melt's height is fixed by an assumed volume for each oxide, which the added thickness mostly repeats.", "note": "This is one small glass. Its step scatters from glass to glass by 0.6 to 1.2 V, depending on the layer, so only the mean of many is a prediction. A state's shares are as our DFT code divides it among the atoms, and another division would give other shares.", "caution": "Some of these results are doubtful; see the notes after them.", "zero_of_the_shifts": "The blank only adds HfO₂ to HfO₂, which should shift nothing, yet its vacuum step lies 0.26 ± 0.05 V from that of the stack with no layer, for an unknown cause. So the zero of these shifts is unsure by about that much, and those from the blank were mostly more negative than the measured ones. This layer's mean shift is negative from the blank and positive from the stack with no layer, so the calculation doesn't show which way it moves a threshold.", "threshold_shift_of_all_cells_V": {"mean": -0.192, "standard_error": 0.068, "cells": 128, "mean_from_the_stack_with_no_layer": 0.073}, "r2SCAN": {"vacuum_step_hafnia_less_silica_eV": -1.787, "slab_gap_eV": 2.801, "highest_filled_state_shares": {"Si": 0.02, "O": 0.95, "Hf": 0.0, "Dy": 0.01, "Pa": 0.02}, "lowest_empty_state_shares": {"Si": 0.0, "O": 0.1, "Hf": 0.01, "Dy": 0.0, "Pa": 0.89}, "threshold_shift_V": 0.627, "largest_force_left_eV_per_angstrom": 0.119, "dopants": {"Dy": {"effective_coordination_number": 5.38, "oxygen_bond_angstrom": 2.291, "share_of_its_oxygens_on_Si": 0.57, "share_of_its_oxygens_on_Hf": 0.48}, "Pa": {"effective_coordination_number": 5.42, "oxygen_bond_angstrom": 2.189, "share_of_its_oxygens_on_Si": 0.43, "share_of_its_oxygens_on_Hf": 0.52}}, "Si_O_Si_bridges": 39, "oxygens_on_one_Si": 18, "O_O_bonds": 0}, "structure_from_the_learned_potentials": {"cell_angstrom": [10.5, 10.5, 30.0], "elements": "Si Si O O Si O Si O Si Si O O O O O O Si O O Si O O Si O O O O O Si O O O O Si O O Si Si O O Si O Si Si O O Si Si O O O O O O Si O O O O O O O Si O O Si O Si Si O O Si O O O O O O Hf O Hf O O O Hf O O O O O O O Hf O O Hf O O O Hf O Hf Hf Hf Hf O Hf O Hf Hf O Hf O O O O O Hf O O Hf Hf O O Hf Hf O O O O O O O O O Hf Hf O O O Hf O Hf Hf O O O Dy O O Pa O Dy O O O Pa O O O Pa O Dy O O Dy Pa O", "tags": "010100001110000111011110010011111110011000011100010101100011100111101110222111122111211111221222111121221221211221212112212121111211122211211112111111111111111111111111", "positions_angstrom": [[4.026, 0.804, 6.296], [8.794, 4.676, 10.465], [7.85, 9.579, 5.449], [6.036, 7.652, 9.837], [6.425, 9.243, 6.207], [7.815, 1.216, 8.663], [9.622, 6.257, 6.125], [5.628, 2.714, 8.943], [6.913, 8.47, 10.963], [2.677, 2.489, 10.82], [0.401, 4.683, 13.932], [0.784, 2.546, 5.604], [5.471, 4.987, 5.656], [0.204, 5.222, 5.424], [9.85, 6.064, 7.743], [9.002, 8.688, 13.721], [7.007, 2.167, 9.717], [1.741, 10.039, 9.83], [6.724, 6.075, 7.717], [6.625, 6.256, 9.289], [10.228, 4.436, 9.764], [3.602, 3.794, 10.422], [1.524, 4.376, 12.792], [9.876, 7.841, 5.778], [8.093, 5.905, 5.615], [6.04, 9.52, 11.79], [2.8, 4.302, 5.544], [1.184, 4.244, 7.617], [6.856, 6.178, 15.934], [6.935, 1.387, 11.121], [1.524, 6.283, 9.387], [2.132, 2.034, 9.348], [6.704, 3.035, 15.604], [4.685, 3.996, 9.252], [5.546, 5.213, 9.936], [3.598, 0.368, 7.829], [8.024, 10.09, 8.573], [1.891, 6.944, 10.854], [7.187, 7.275, 12.086], [4.524, 2.376, 6.139], [1.084, 0.961, 5.908], [5.212, 10.276, 5.823], [9.383, 9.387, 6.019], [6.942, 3.814, 14.125], [8.103, 6.03, 9.862], [3.49, 1.291, 11.451], [1.238, 4.073, 6.005], [2.177, 0.593, 8.618], [4.113, 4.438, 7.796], [4.099, 2.551, 15.621], [6.049, 7.687, 5.808], [3.374, 7.522, 11.078], [2.629, 0.649, 5.427], [8.012, 9.286, 10.024], [2.725, 2.856, 14.869], [6.734, 9.429, 7.809], [9.28, 9.691, 7.624], [1.032, 0.646, 7.495], [7.87, 3.484, 9.951], [1.152, 9.59, 15.169], [0.706, 8.081, 11.16], [10.432, 10.447, 5.326], [4.257, 4.004, 6.239], [7.876, 2.724, 13.379], [7.778, 7.422, 16.368], [0.757, 9.734, 11.152], [1.465, 3.136, 11.739], [0.467, 5.274, 8.637], [1.07, 0.247, 14.029], [4.626, 0.39, 13.998], [9.9, 0.072, 11.292], [6.55, 6.152, 6.122], [5.536, 9.847, 23.862], [8.001, 8.428, 22.519], [2.986, 9.971, 23.975], [1.388, 6.558, 20.18], [6.8, 0.068, 20.31], [0.253, 1.302, 21.938], [0.229, 1.16, 19.788], [0.009, 9.998, 24.018], [9.837, 1.424, 23.665], [1.584, 8.385, 18.277], [0.265, 8.275, 21.966], [2.355, 6.477, 16.26], [9.604, 4.762, 23.532], [10.185, 6.82, 15.345], [1.415, 0.958, 18.192], [9.375, 6.761, 20.143], [6.345, 3.216, 19.234], [0.289, 4.832, 21.911], [3.097, 6.628, 23.903], [8.025, 4.576, 22.348], [2.919, 10.011, 18.16], [0.601, 3.087, 23.812], [8.47, 6.454, 23.993], [6.757, 10.032, 22.292], [9.033, 1.762, 18.845], [3.981, 2.946, 20.237], [5.469, 4.923, 21.921], [2.647, 6.488, 18.416], [5.565, 1.372, 22.056], [5.172, 8.095, 19.719], [4.24, 8.31, 23.413], [1.93, 3.083, 22.286], [7.973, 6.749, 18.61], [2.753, 8.337, 21.999], [1.642, 10.034, 22.369], [8.76, 4.681, 18.974], [4.292, 1.124, 23.666], [5.288, 1.397, 19.667], [0.996, 5.106, 18.093], [9.662, 8.103, 23.57], [0.41, 6.514, 23.874], [5.507, 8.348, 21.751], [2.831, 4.876, 22.058], [6.832, 8.488, 18.646], [5.818, 1.814, 24.674], [5.01, 4.669, 19.916], [3.79, 4.79, 18.275], [8.688, 3.034, 24.374], [6.966, 6.402, 22.476], [10.499, 4.982, 19.86], [8.076, 0.944, 22.944], [1.055, 3.093, 20.098], [4.36, 5.011, 23.567], [3.769, 7.771, 15.637], [4.001, 1.346, 18.07], [9.471, 10.025, 20.05], [3.986, 6.516, 20.082], [3.517, 3.088, 23.736], [9.363, 8.306, 18.156], [6.618, 6.388, 20.147], [7.188, 0.218, 14.555], [5.589, 6.84, 23.85], [2.77, 1.219, 22.144], [1.724, 6.538, 22.305], [0.585, 5.101, 15.942], [4.255, 9.935, 19.69], [6.049, 4.367, 24.354], [3.831, 9.743, 16.336], [8.036, 10.182, 18.613], [1.477, 10.019, 20.329], [0.177, 8.368, 19.753], [6.878, 2.881, 23.434], [3.96, 7.918, 13.693], [7.636, 5.303, 14.742], [1.706, 5.781, 12.005], [5.034, 6.37, 12.407], [10.018, 0.712, 13.983], [6.552, 0.982, 17.811], [5.439, 0.876, 15.693], [9.48, 3.942, 16.494], [2.562, 2.985, 18.181], [6.867, 5.357, 17.367], [9.005, 4.865, 12.01], [5.383, 6.603, 15.495], [8.21, 0.656, 12.757], [1.818, 3.462, 16.089], [1.58, 10.077, 12.579], [2.016, 1.518, 14.317], [7.898, 3.207, 17.577], [5.78, 4.496, 13.254], [3.944, 9.827, 12.2], [2.849, 4.003, 13.711], [4.113, 7.845, 17.908], [9.074, 6.484, 13.3], [9.565, 8.887, 15.71], [8.847, 10.487, 16.784]]}, "structure_after_r2SCAN": {"cell_angstrom": [10.5, 10.5, 30.0], "elements": "Si Si O O Si O Si O Si Si O O O O O O Si O O Si O O Si O O O O O Si O O O O Si O O Si Si O O Si O Si Si O O Si Si O O O O O O Si O O O O O O O Si O O Si O Si Si O O Si O O O O O O Hf O Hf O O O Hf O O O O O O O Hf O O Hf O O O Hf O Hf Hf Hf Hf O Hf O Hf Hf O Hf O O O O O Hf O O Hf Hf O O Hf Hf O O O O O O O O O Hf Hf O O O Hf O Hf Hf O O O Dy O O Pa O Dy O O O Pa O O O Pa O Dy O O Dy Pa O", "tags": "010100001110000111011110010011111110011000011100010101100011100111101110222111122111211111221222111121221221211221212112212121111211122211211112111111111111111111111111", "positions_angstrom": [[4.026, 0.804, 6.296], [8.782, 4.695, 10.424], [7.85, 9.579, 5.449], [6.075, 7.674, 9.89], [6.425, 9.243, 6.207], [7.815, 1.216, 8.663], [9.622, 6.257, 6.125], [5.628, 2.714, 8.943], [7.04, 8.481, 10.951], [2.691, 2.556, 10.737], [0.452, 4.669, 13.816], [0.784, 2.546, 5.604], [5.471, 4.987, 5.656], [0.204, 5.222, 5.424], [9.85, 6.064, 7.743], [9.178, 8.895, 13.392], [7.03, 2.22, 9.663], [1.86, 10.002, 9.8], [6.724, 6.075, 7.717], [6.652, 6.281, 9.283], [10.267, 4.488, 9.823], [3.559, 3.885, 10.345], [1.508, 4.432, 12.619], [9.876, 7.841, 5.778], [8.093, 5.905, 5.615], [6.261, 9.611, 11.765], [2.8, 4.302, 5.544], [1.184, 4.244, 7.617], [7.13, 6.372, 15.568], [7.013, 1.505, 11.098], [1.521, 6.344, 9.301], [2.091, 2.038, 9.323], [7.003, 3.249, 15.383], [4.713, 4.029, 9.236], [5.599, 5.22, 9.93], [3.598, 0.368, 7.829], [8.024, 10.09, 8.573], [1.886, 6.969, 10.768], [7.359, 7.32, 12.062], [4.524, 2.376, 6.139], [1.084, 0.961, 5.908], [5.212, 10.276, 5.823], [9.383, 9.387, 6.019], [7.27, 3.971, 13.849], [8.147, 6.081, 9.83], [3.592, 1.427, 11.364], [1.238, 4.073, 6.005], [2.177, 0.593, 8.618], [4.113, 4.438, 7.796], [4.384, 2.826, 15.227], [6.049, 7.687, 5.808], [3.393, 7.368, 11.08], [2.629, 0.649, 5.427], [8.123, 9.284, 10.005], [2.956, 3.103, 14.58], [6.734, 9.429, 7.809], [9.28, 9.691, 7.624], [1.032, 0.646, 7.495], [7.909, 3.542, 9.768], [1.363, 9.827, 15.044], [0.733, 8.145, 11.144], [10.432, 10.447, 5.326], [4.257, 4.004, 6.239], [8.091, 2.705, 13.235], [8.022, 7.65, 16.01], [0.861, 9.79, 11.103], [1.443, 3.147, 11.646], [0.467, 5.274, 8.637], [1.266, 0.455, 13.881], [4.894, 0.605, 13.77], [10.024, 0.162, 11.179], [6.55, 6.152, 6.122], [5.916, 10.183, 23.488], [8.382, 8.764, 22.145], [3.366, 10.307, 23.601], [1.726, 6.865, 19.829], [7.154, 0.404, 19.965], [0.623, 1.621, 21.568], [0.549, 1.504, 19.445], [0.389, 10.334, 23.644], [10.218, 1.76, 23.291], [2.054, 8.673, 17.966], [0.639, 8.61, 21.586], [2.666, 6.74, 15.954], [9.985, 5.098, 23.158], [10.468, 7.069, 14.968], [1.713, 1.355, 17.837], [9.711, 7.097, 19.798], [6.696, 3.526, 18.961], [0.666, 5.164, 21.552], [3.478, 6.964, 23.529], [8.406, 4.912, 21.974], [3.169, 10.416, 17.886], [0.981, 3.423, 23.438], [8.851, 6.79, 23.619], [7.138, 10.368, 21.918], [9.34, 2.09, 18.586], [4.317, 3.279, 19.907], [5.864, 5.241, 21.563], [3.022, 6.763, 18.101], [5.946, 1.708, 21.682], [5.536, 8.386, 19.34], [4.621, 8.646, 23.039], [2.311, 3.419, 21.912], [8.319, 7.026, 18.228], [3.134, 8.673, 21.625], [2.022, 10.37, 21.995], [9.064, 5.007, 18.666], [4.673, 1.46, 23.292], [5.634, 1.726, 19.327], [1.348, 5.399, 17.789], [10.043, 8.439, 23.196], [0.791, 6.85, 23.5], [5.887, 8.678, 21.377], [3.211, 5.212, 21.684], [7.241, 8.802, 18.328], [6.198, 2.15, 24.3], [5.365, 4.992, 19.574], [4.164, 5.086, 17.935], [9.068, 3.37, 24.0], [7.347, 6.738, 22.101], [10.811, 5.304, 19.526], [8.457, 1.28, 22.57], [1.405, 3.42, 19.761], [4.74, 5.347, 23.193], [4.093, 8.021, 15.42], [4.337, 1.692, 17.723], [9.851, 10.304, 19.66], [4.316, 6.841, 19.782], [3.897, 3.424, 23.362], [9.781, 8.505, 17.725], [6.952, 6.696, 19.763], [7.421, 0.25, 14.488], [5.969, 7.176, 23.476], [3.151, 1.555, 21.77], [2.104, 6.874, 21.931], [0.871, 5.402, 15.674], [4.622, 10.226, 19.294], [6.429, 4.703, 23.98], [4.135, 9.999, 16.13], [8.376, 10.51, 18.291], [1.855, 10.371, 19.927], [0.543, 8.656, 19.36], [7.258, 3.217, 23.06], [4.168, 8.203, 13.495], [7.949, 5.461, 14.445], [1.346, 5.866, 11.876], [5.226, 6.451, 12.42], [10.191, 0.818, 13.835], [6.891, 1.334, 17.528], [5.683, 1.147, 15.451], [9.79, 4.262, 16.302], [2.885, 3.335, 17.887], [7.142, 5.61, 17.038], [8.877, 4.855, 11.983], [5.679, 6.764, 14.997], [8.338, 0.677, 12.6], [2.128, 3.761, 15.821], [1.744, 10.203, 12.463], [2.202, 1.746, 14.118], [8.2, 3.481, 17.289], [6.003, 4.521, 13.052], [4.144, 9.987, 12.069], [2.963, 4.244, 13.393], [4.645, 7.917, 17.516], [9.482, 6.654, 12.932], [9.744, 9.152, 15.364], [9.209, 10.776, 16.517]]}, "notes_on_the_results": {"known_limit": "Where our DFT code holds a lanthanide's 4f shell in the core, it uses pslibrary's PAW files with an added f projector. That projector was set by agreement with VASP, so a repeat in VASP isn't wholly independent. "}, "run_times": ["melt and quench of 2 cells with the learned potential PET-MAD, 64 runs (168 atoms): 2,068 to 5,717 s each on 4 vCPUs (AMD EPYC, Intel Xeon).", "r²SCAN relaxation in our DFT code, 128 runs (168 atoms): 324 to 1,745 s each on 16 vCPUs (AMD EPYC, Intel Xeon).", "HSE06 single point in our DFT code, 4 runs (168 atoms): 558 to 1,203 s each on 16 vCPUs (AMD EPYC, Intel Xeon)."]}